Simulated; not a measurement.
{"formula": "CoCl2", "space_group": "R-3m", "property": "relaxed structure and ground state", "method": {"name": "r²SCAN+rVV10", "program": "dft", "in_general": "The crystal is relaxed with density functional theory in a plane-wave PAW code, using r²SCAN+rVV10, with spin. That is r²SCAN, a meta-GGA functional, with the nonlocal rVV10 term for dispersion forces. DFT starts from a learned potential's guess (PET-MAD or PET-OMat) where that lies near the starting structure, and from the starting structure too where the guess goes far. A few collinear magnetic orders are tried wherever a moment survives, and the relaxation keeps the starting symmetry unless such an order lowers it. All this is at 0 K, for perfectly ordered crystals, without zero-point energy, spin–orbit coupling or a Hubbard U."}, "values": {"volume_Å3_per_atom": 20.47, "density_g_per_cm3": 3.51, "formation_energy_eV_per_atom": -1.074, "cohesive_energy_eV_per_atom": 3.61, "band_gap_eV": 1.52, "least_direct_gap_eV": 1.6, "magnetic_order": "antiferromagnetic", "net_spin_moment_μB_per_formula_unit": 0.0, "largest_atomic_spin_moment_μB": 2.6}, "structure": {"cell": {"a": 3.525, "c": 17.125}, "sites": [["Co", "3a", 0, 0, 0], ["Cl", "6c", 0, 0, 0.256]], "relaxed_in": "r²SCAN+rVV10", "starting_structure": "a measured one from the Crystallography Open Database", "before_relaxation": {"space_group": "R-3m", "cell": {"a": 3.543, "c": 17.431}, "sites": [["Co", "3a", 0, 0, 0], ["Cl", "6c", 0, 0, 0.25]]}}, "measured": ["Measured at an unlisted temperature: a = 3.543 Å and c = 17.431 Å (Zeitschrift für Kristallographie 88, 136, 1934; COD 1011293). Cells that old were often given in kX units, and so may be 0.2% too short. The relaxed volume is 2.8% smaller. In the measured cell, the relaxed fractional coordinates put every atom within 0.11 Å of its measured place."], "notes_on_the_results": {"notes": ["Relaxed CoCl₂: space group R-3m, 3 atoms in the primitive cell, 20.47 Å³ per atom, 3.51 g/cm³", "Neighbours: Co has 6 Cl at 2.43 Å [CoCl₆ octahedron, angles 87 to 93°]. Cl has 3 Co at 2.43 Å. The shortest Co–Co distance is 3.52 Å.", "The strongest bonds, judged by their lengths, form layers, and the shortest contact between those is Cl–Cl at 3.68 Å.", "DFT ends in this structure both from the starting structure and from a learned potential's guess.", "Formation energy: −1.074 eV per atom, from ferromagnetic fcc Co (space group Fm-3m, lower in r²SCAN+rVV10 than its usual form) and Cl₂ molecules.", "Cohesive energy: 3.61 eV per atom, from free atoms. The elements' own are Co 4.99, Cl 1.31. The calculated values leave out spin–orbit coupling, which lowers the cohesive energy of this crystal by 0.05 eV per atom, to 3.56. That estimate has only the changes in the elements' own cohesive energies.", "Magnetism: antiferromagnetic, with no net moment. Spins are parallel out to 3.52 Å, and opposed in all of the Co–Co pairs at 6.06 Å and in none at 6.11 Å. The spins form alternating (001) layers, 5.7 Å apart. The moments within atomic spheres, whose radii are about 0.4 of each atom's shortest bond and so grow with it, are Co ±2.60, Cl ±0.14 μB.", "This is the lowest state found from eight collinear starts. On the structure relaxed from parallel spins, rougher runs with fewer k-points give the states these energies in meV per Co, by the share of Co–Co pairs that are opposed: this order (none at 3.53 Å, all at 6.07 Å and none at 6.11 Å), −1.9; parallel, 0; 1/3 at 3.53 Å, 5/6 at 6.07 Å and 2/3 at 6.11 Å, +2.8; 2/3 at 3.53 Å, 1/3 at 6.07 Å and 1/3 at 6.11 Å, +8.7. With each relaxed and with the full k-points, this state lies 1.9 meV per Co below parallel spins. The list leaves out further states, from +9.4 up.", "Band gap (r²SCAN+rVV10): 1.52 eV, indirect. The least direct gap is 1.60 eV. That is in the zone of the magnetic cell, which is twice as large as the crystal's primitive cell and folds its bands."]}, "run_times": {"this_calculation": ["r²SCAN+rVV10 single point, 11 runs: from 2 s (3 atoms, 108 k-points, light settings) to 17 s (12 atoms, 32 k-points, spin-polarised, light settings) on 4 vCPUs (Intel Xeon), summing to 1.7 min.", "r²SCAN+rVV10 single point (12 atoms, 64 k-points, spin-polarised, light settings): 7 s on 16 vCPUs (Intel Xeon).", "r²SCAN+rVV10 relaxation, 3 runs (3 atoms, spin-polarised): from 13 s (196 k-points, 2 steps) to 67 s (196 k-points, 11 steps) on 4 vCPUs (Intel Xeon), summing to 99 s.", "r²SCAN+rVV10 relaxation, 2 runs (spin-polarised): 22 s (3 atoms, 784 k-points, 2 steps) and 43 s (6 atoms, 392 k-points, 7 steps) on 16 vCPUs (Intel Xeon).", "r²SCAN+rVV10 single point with band energies (6 atoms, 392 k-points, bands at 60 k-points, spin-polarised): 7 s on 16 vCPUs (Intel Xeon).", "r²SCAN+rVV10 single point with band energies (6 atoms, 392 k-points, bands at 21 k-points, spin-polarised): 26 s on 4 vCPUs (Intel Xeon).", "Together these used 36 vCPU-minutes."]}}